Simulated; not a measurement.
{"title": "Diffusion of Ge through IrO₂, by Ir vacancies", "series": ["Ge in conducting borides, oxides and phosphides, on a metal's site", "Guests in IrO₂, on the Ir site"], "method": "Plane-wave PAW DFT in our DFT code, in a neutral periodic cell of the ideal crystal, of fixed size, at 0 K, with no zero-point energy or spin–orbit coupling. The learned potentials PET-MAD-S 1.6 and PET-OMat-S 1.0 proposed starting structures, and give none of the values. r²SCAN relaxed them with quicker settings: a 2×2×2 k-mesh, a smearing of 0.2 eV, coarser grids, larger cores for a host's late metals, and plane waves that fade out around 390 eV. r²SCAN's energies are single points at those structures, on a 5×5×5 mesh (interpolated from a coarser one) with that cutoff at 570 eV and a search for lower electronic and magnetic states, and are extrapolated from a smearing of 0.1 eV to none. PBEsol, RPBE and optB86b-vdW gave single points on the coarse mesh, with spin only where r²SCAN has moments and with those structures stretched to each one's own lattice, and take r²SCAN's correction for the mesh.", "search": "As the barrier was high, each potential led a search of its own. In the one that is kept, the potential found 22 forms and tried 219 paths between them. Over both, r²SCAN made 41 relaxations, screened the saddles that could matter by single points, and made 36 climbing-image elastic bands, from bent starts. No saddle's vibrations were calculated. The search allows one vacancy, within 5.7 Å of the guest, and at most one host atom on a wrong site, so it leaves out clusters of vacancies. This is diffusion through the perfect lattice, while in a real film grain boundaries are often much faster.", "definitions": "The migration barrier is the highest saddle of the lowest path found on which the guest can travel without end, over the defect's lowest form. The pair has to travel as a whole, so the vacancy must also get round the guest, or leave it and come back. A binding energy is positive where the two attract. The activation energies are the highest saddle over the lone guest on its site, with and without the cost of making the vacancy, and hold at low temperature while few guests are paired. But where a vacancy costs less than the binding energy, most guests on these sites are paired in equilibrium, so the one with equilibrium vacancies counts from the pair, and equals the migration barrier. Clusters aren't allowed for. A guest that prefers another sort of site has to pay that difference too. A removed host atom goes to a reservoir at either of two limits. Each is where the host meets that pure element (face-centred cubic Ir; O₂ gas) or, if that comes first, where the other element's vacancies cost nothing. Each method has its own limits, which are named as in r²SCAN. These are outer bounds, which ignore antisites, the host's other compounds and any that the guest would form. A relaxation volume is by how much the defect would swell the crystal at a fixed shape (which the bulk modulus also assumes), and directions are on the conventional cell's three axes.", "known_errors": "Against measurements, the main method's activation energies with equilibrium vacancies, taken at a pure element's chemical potential or midway between the two and not at these records' narrower limits, were 51% off on average (2.25 eV, and at worst 101% too high, for Mo in MoSi₂) for 10 cases in TiC, ZrC, NbC, NiAl, MoSi₂, TiSi₂, CoSi₂ and TiN, and 9 were too high. That misses our mark for the values. The other functionals erred alike. The cell's size and the search's limits explain a part. The rest, which wasn't tested, is probably that real samples are off stoichiometry, and diffuse by clusters of defects or along boundaries. So diffusion in a real film may be many decades faster. The barrier wasn't checked apart from the other terms. In tests, a final mesh 1.6 times as dense moved 9 barriers by 0.01 eV on average (0.4% of their size, and 0.03 eV at most), and 21 vacancies' formation energies by 0.03 eV on average (1.4% of their size, and 0.13 eV at most). Cells of twice the size moved 14 barriers by 0.09 eV on average (3.0% of their size, and 0.39 eV at most), and 12 vacancies' formation energies by 0.07 eV on average (2.3% of their size, and 0.29 eV at most). VASP in our DFT code's place moved 7 barriers by 0.01 eV on average (0.3% of their size, and 0.02 eV at most), and 4 vacancies' formation energies by 0.01 eV on average (0.3% of their size, and 0.02 eV at most). The search can miss a lower path or form. Of 53 routes that a test searched again, twice as hard and with other potentials, 4 ended with a saddle or a resting form over 0.1 eV lower, and 2 with one that much higher, by up to 23% of the barrier. Binding energies are less sure in proportion. The denser mesh moved 7 of them by 0.03 eV on average (9% of their size, and 0.06 eV at most), and the larger cells moved 10 by 0.04 eV (10%, and 0.14 eV at most).", "doubts": ["Some of these results are doubtful; see the notes after them."], "host": {"name": "IrO₂", "structure": "rutile", "space_group": "P4_2/mnm (136)", "r²SCAN lattice constants, Å": [4.488, 4.488, 3.161], "r²SCAN bulk modulus, GPa": 305, "supercell": "144 sites, at least 12.69 Å from their images", "formation energy, eV per atom": {"r²SCAN": -0.95, "PBEsol": -0.88, "RPBE": -0.61, "optB86b-vdW": -0.95}, "r²SCAN mean Bader charges, e": {"Ir": 1.86, "O": -0.93}, "r²SCAN chemical potentials, in eV from the pure elements'": {"Ir-rich": {"Ir": 0.0, "O": -1.43}, "O-rich": {"Ir": -2.86, "O": 0.0}}}, "values": {"migration barrier, eV": {"r²SCAN": 4.76, "PBEsol": 4.66, "RPBE": 4.06, "optB86b-vdW": 4.52}, "vacancy's formation energy, eV": {"against pure Ir": {"r²SCAN": 3.88, "PBEsol": 2.99, "RPBE": 2.2, "optB86b-vdW": 3.08}, "Ir-rich": {"r²SCAN": 3.88, "PBEsol": 2.99, "RPBE": 2.2, "optB86b-vdW": 3.08}, "O-rich": {"r²SCAN": 1.02, "PBEsol": 0.34, "RPBE": 0.38, "optB86b-vdW": 0.24}}, "activation energy with equilibrium vacancies, eV": {"Ir-rich": {"r²SCAN": 8.63, "PBEsol": 7.65, "RPBE": 6.26, "optB86b-vdW": 7.6}, "O-rich": {"r²SCAN": 5.77, "PBEsol": 5.0, "RPBE": 4.43, "optB86b-vdW": 4.77}}, "binding energy of the lowest pair, eV": {"r²SCAN": 0.0, "PBEsol": 0.0, "RPBE": 0.0, "optB86b-vdW": 0.0}, "activation energy at a fixed concentration of vacancies, eV": {"r²SCAN": 4.75, "PBEsol": 4.66, "RPBE": 4.06, "optB86b-vdW": 4.52}, "r²SCAN binding energy of a pair 5.71 Å apart, eV": 0.0, "the path's highest hop that moves the guest": {"in which": "the guest moves 3.41 Å", "its top over the lowest pair, eV": {"r²SCAN": 3.37, "PBEsol": 3.26, "RPBE": 2.79, "optB86b-vdW": 3.16}}, "directions": "That barrier is for travel in all three dimensions.", "agreement": "r²SCAN, PBEsol, RPBE and optB86b-vdW put the migration barrier from 4.06 to 4.76 eV, a spread of 15% of r²SCAN's value."}, "rates": {"about": "Each is log₁₀ of a rate in s⁻¹, as ν exp(−E/kT) with that functional's energy. ν is 4.4 THz, the frequency in a sine-shaped well of the limiting hop's r²SCAN height, length and mass. That leaves out the entropy and the number of equivalent hops, which can add two or more decades, and an error of 0.1 eV is 0.75 decades at 400 °C.", "one pair's passages over the highest saddle": {"100 °C": {"r²SCAN": -51.6, "PBEsol": -50.3, "RPBE": -42.2, "optB86b-vdW": -48.4}, "400 °C": {"r²SCAN": -23.0, "PBEsol": -22.3, "RPBE": -17.7, "optB86b-vdW": -21.2}, "800 °C": {"r²SCAN": -9.7, "PBEsol": -9.3, "RPBE": -6.4, "optB86b-vdW": -8.6}}}, "the lowest form, in r²SCAN": {"form": "The guest is on a site of Ir, 0.01 Å from its centre. Empty site: Ir (5.7 Å from the guest).", "guest's nearest atoms' distances, Å": {"O": [1.9, 1.91, 1.92, 1.92, 1.93, 1.93]}, "guest's Bader charge, e": 2.52, "guest's Bader volume, Å³": 6.5, "guest's moment, μB": 0.0, "relaxation volume, Å³": -7.1, "atoms around the guest (x y z from it, Å)": "O -1.35 -1.35 -0.03; O 1.35 1.35 -0.01; O 0.85 -0.84 1.50; O -0.84 0.85 1.50; O 0.86 -0.84 -1.51; O -0.84 0.86 -1.51; Ir -0.03 -0.03 -3.10; Ir 0.00 0.00 3.11; O -3.12 1.40 0.00; O 1.40 -3.12 0.00; O 3.12 -1.39 0.00; O -1.40 3.12 0.00"}, "the highest saddle, in r²SCAN": {"on a hop in which": "an atom of Ir moves 1.74 Å", "that atom's nearest atoms' distances, Å": {"O": [1.76, 1.87, 1.92, 2.14]}, "guest's nearest atoms' distances, Å": {"O": [1.82, 1.85, 1.9, 1.95, 1.99, 2.06]}, "guest's Bader charge, e": 2.49, "guest's Bader volume, Å³": 6.6, "guest's moment, μB": 0.0, "relaxation volume, Å³": -1.2, "atoms around the guest (x y z from it, Å)": "O -1.38 -1.18 -0.08; O 0.86 -0.71 1.47; O 0.84 -0.67 -1.56; O -0.86 0.97 1.45; O 1.28 1.52 0.06; O -0.70 1.19 -1.52; Ir 0.38 2.89 -0.82; Ir 0.00 0.17 3.07; Ir 0.04 0.24 -3.19; O 1.39 -2.95 -0.06; O 3.14 -1.24 -0.07; Ir -2.26 -2.07 1.51; Ir 2.27 -2.10 1.51; Ir 2.25 -2.08 -1.63; Ir -2.25 -2.07 -1.66"}, "path": {"about": "Energies here are r²SCAN's with the quicker settings, over form A, which is the lowest with the final ones. These hops can be repeated without end, and each round advances the guest by 3.16 Å along [0 0 1] on average.", "forms": {"A": {"energy, eV": 0.0, "form": "The guest is on a site of Ir, 0.01 Å from its centre. Empty site: Ir (5.7 Å from the guest)."}, "B": {"energy, eV": 0.02, "form": "The guest is on a site of Ir, 0.01 Å from its centre. Empty site: Ir (4.5 Å from the guest)."}, "C": {"energy, eV": 4.24, "form": "The guest is on a site of Ir, 0.15 Å from its centre. Empty or shared sites: Ir (3.7 Å from the guest), Ir (4.6 Å from the guest). An atom of Ir (3.0 Å from the guest) lies off the sites, 1.8 Å from an atom of O."}, "D": {"energy, eV": 2.4, "form": "The guest is on a site of Ir, 0.05 Å from its centre. Empty or shared sites: Ir (3.5 Å from the guest), Ir (4.4 Å from the guest). An atom of Ir (3.7 Å from the guest) lies off the sites, 1.84 Å from an atom of O."}, "E": {"energy, eV": 0.27, "form": "The guest is on a site of Ir, 0.07 Å from its centre. Empty site: Ir (3.5 Å from the guest)."}, "F": {"energy, eV": 0.05, "form": "The guest is on a site of Ir, 0.08 Å from its centre. Empty site: Ir (3.5 Å from the guest)."}, "G": {"energy, eV": 4.34, "form": "The guest is on a site of Ir, 0.29 Å from its centre. Empty or shared sites: Ir (3.8 Å from the guest), Ir (3.8 Å from the guest). An atom of Ir (2.8 Å from the guest) lies off the sites, 1.77 Å from an atom of O."}}, "hops": [{"from": "B", "to": "C", "in which": "an atom of Ir moves 1.83 Å", "top, eV": 4.58}, {"from": "C", "to": "D", "in which": "an atom of Ir moves 1.74 Å", "top, eV": 4.76}, {"from": "D", "to": "E", "in which": "an atom of Ir moves 1.25 Å", "top, eV": 3.38}, {"from": "E", "to": "F", "in which": "the guest moves 3.41 Å", "top, eV": 3.39}, {"from": "F", "to": "G", "in which": "an atom of Ir moves 1.63 Å", "top, eV": 4.58}, {"from": "G", "to": "F", "in which": "an atom of Ir moves 1.63 Å", "top, eV": 4.58}, {"from": "F", "to": "E", "in which": "the guest moves 3.41 Å", "top, eV": 3.39}, {"from": "E", "to": "D", "in which": "an atom of Ir moves 1.25 Å", "top, eV": 3.38}, {"from": "D", "to": "C", "in which": "an atom of Ir moves 1.74 Å", "top, eV": 4.76}, {"from": "C", "to": "B", "in which": "an atom of Ir moves 1.83 Å", "top, eV": 4.58}]}, "notes_on_the_results": {"doubts": ["The final run for another saddle fell 0.08 eV into another electronic or magnetic state, and the atoms weren't relaxed again."]}, "run_times": ["r²SCAN relaxation of the perfect supercell, in our DFT code (144 atoms): 59 s on 16 vCPUs (AMD EPYC).", "r²SCAN single points at the full cutoff, on the fine mesh with a search for lower electronic states, and on the coarse mesh, in our DFT code, 2 runs (143 to 144 atoms): 539 to 2,387 s each on 32 vCPUs (AMD EPYC).", "single points in PBEsol, RPBE, optB86b-vdW, in our DFT code, 2 runs (143 to 144 atoms): 159 to 240 s each on 8 vCPUs (AMD EPYC).", "relaxations of a reference crystal or molecule in each functional, in our DFT code, 8 runs (1 to 8 atoms): 8 to 46 s each on 8 vCPUs (AMD EPYC, AMD EPYC 9755, Intel Xeon Platinum 8488C).", "a search for forms and paths with the learned potential PET-MAD-S 1.6, which only proposes structures (143 atoms): 5,661 s on 8 vCPUs (AMD EPYC).", "a stretch of the search for the lowest path, which is many r²SCAN relaxations and elastic bands, in our DFT code, 2 runs (143 atoms): 599 to 688 s each on one H100.", "a search for forms and paths with the learned potential PET-OMat-S 1.0, which only proposes structures (143 atoms): 3,176 s on 8 vCPUs (Intel Xeon).", "r²SCAN single points at the full cutoff, on the fine mesh with a search for lower electronic states, and on the coarse mesh, in our DFT code, 8 runs (143 to 144 atoms): 65 to 228 s each on one H100.", "single points in PBEsol, RPBE, optB86b-vdW, in our DFT code, 2 runs (143 to 144 atoms): 15 to 114 s each on one H100.", "a search for single sites' forms with the learned potential PET-MAD-S 1.6, which only proposes structures, 2 runs (143 to 144 atoms): 170 to 1,328 s each on 4 vCPUs (AMD EPYC).", "r²SCAN relaxations of one site, in our DFT code, 2 runs (143 to 144 atoms): 71 to 117 s each on 8 vCPUs (AMD EPYC, Intel Xeon 6975P-C)."]}